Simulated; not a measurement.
{"material": "amorphous In₈₁Zn₁₉ oxide", "nominal_atomic_percent": {"In": 33.68, "O": 58.42, "Zn": 7.9}, "how_its_cells_were_made": "The learned potential PET-MAD-S 1.6 cooled 6 melts of about 101 atoms (starting temperature 3100 to 3300 K) at 68 to 210 K/ps, with its pressure corrected to DFT's, to 45% of their starting temperature, and then to 300 K in a few ps. VASP, in r²SCAN+rVV10 without spin, then relaxed each glass's atoms and volume at 0 K. Springs kept the hot anions from pairing. So fast a quench leaves more disorder than a real glass has, and the composition may really crystallise or unmix.", "cell": "Number 4 of 6. One cell's values scatter about the glass's.", "atoms_in_the_cell": {"In": 34, "O": 59, "Zn": 8}, "structure": {"method": "A learned potential's quench, last relaxed in r²SCAN+rVV10 by our DFT code.", "cubic_cell_side_angstrom": 10.911, "positions_angstrom": {"In": [[2.11, 4.18, 9.99], [10.19, 1.75, 8.68], [5.0, 3.47, 8.96], [5.02, 4.45, 5.84], [7.74, 4.98, 0.57], [9.19, 8.1, 2.85], [5.4, 1.22, 5.6], [2.49, 1.92, 6.99], [3.84, 9.06, 2.81], [3.63, 0.7, 0.8], [6.47, 0.02, 2.61], [7.96, 10.21, 8.1], [4.73, 10.24, 8.67], [6.14, 6.01, 3.08], [0.81, 0.18, 3.34], [3.08, 6.41, 3.82], [0.33, 2.62, 0.79], [8.51, 10.66, 5.05], [6.53, 8.4, 0.17], [10.2, 5.02, 8.19], [1.4, 10.82, 9.97], [4.79, 3.42, 1.74], [8.64, 5.6, 5.01], [10.17, 2.38, 5.49], [6.86, 1.37, 10.52], [2.34, 3.09, 3.8], [9.74, 7.81, 10.5], [6.87, 6.62, 8.35], [10.85, 5.3, 2.41], [8.34, 2.6, 2.84], [4.04, 6.55, 0.04], [1.23, 7.58, 8.66], [5.98, 8.74, 5.45], [3.0, 9.67, 5.84]], "O": [[7.05, 3.6, 9.86], [6.77, 3.94, 2.12], [9.52, 8.92, 8.62], [0.8, 8.86, 10.38], [0.55, 6.25, 6.92], [9.58, 0.65, 6.74], [10.84, 6.3, 9.62], [1.16, 3.09, 5.83], [5.35, 9.62, 1.48], [10.48, 0.82, 10.7], [10.22, 6.71, 4.22], [2.2, 8.3, 4.35], [2.13, 1.83, 10.75], [10.64, 7.16, 1.48], [4.43, 8.59, 7.02], [6.8, 10.68, 6.37], [3.01, 3.54, 8.2], [3.35, 10.11, 10.18], [9.49, 3.86, 1.39], [2.32, 10.27, 1.98], [1.05, 0.76, 8.09], [3.91, 0.37, 7.0], [8.19, 1.26, 8.91], [4.36, 4.78, 3.36], [2.97, 7.36, 1.72], [10.56, 9.69, 2.38], [8.07, 0.97, 1.43], [6.6, 10.09, 9.7], [1.49, 5.03, 3.89], [4.69, 10.29, 4.43], [2.78, 6.3, 9.25], [5.89, 6.5, 1.06], [5.36, 5.32, 7.85], [8.65, 6.0, 7.15], [9.4, 3.3, 7.29], [6.6, 5.6, 5.09], [4.17, 4.36, 10.82], [5.28, 7.63, 9.54], [0.12, 3.49, 9.49], [6.91, 1.42, 4.08], [7.52, 9.28, 3.79], [8.17, 6.25, 2.65], [9.31, 3.82, 4.27], [1.46, 8.88, 7.1], [1.54, 0.25, 5.29], [3.39, 5.81, 5.93], [8.44, 8.93, 0.86], [9.65, 1.04, 3.95], [3.49, 2.04, 2.51], [1.39, 4.45, 1.04], [6.03, 2.85, 6.89], [7.99, 6.58, 10.13], [5.06, 1.44, 9.41], [5.54, 1.45, 1.21], [0.71, 2.19, 2.81], [3.83, 2.7, 5.36], [4.97, 7.59, 3.93], [9.92, 9.07, 5.59], [7.25, 8.24, 7.07]], "Zn": [[1.63, 4.97, 6.03], [7.61, 2.92, 7.93], [0.23, 10.35, 6.69], [0.56, 7.73, 5.37], [9.23, 7.88, 6.96], [9.48, 10.63, 1.02], [1.25, 8.47, 1.4], [3.97, 6.76, 7.66]]}}, "density": {"method": "The volume that VASP's r²SCAN+rVV10 gave after the learned potential's quench.", "known_error": "It was 4% from the measured density (root mean square) in 45 oxide glasses and dense films.", "g_per_cm3": 6.86}, "thermal_conductivity": {"method": "Calculated by the harmonic theory of Allen and Feldman, in r²SCAN+rVV10 without spin, by our plane-wave PAW DFT code. That relaxed the cell's atoms again at its volume, to 0.003 eV/Å, and found its force constants by perturbation theory, at 500 eV and Γ. They were interpolated to 4×4×4 wavevectors, with the long-ranged forces of the Born charges. A mode's diffusivity sums its couplings to the others by the heat flux, and we gave that sum's delta function a Gaussian's standard deviation of 0.97 meV, which is four spacings of the lower half of the modes. The modes have Bose–Einstein statistics, and the structure is frozen at every temperature. Anharmonicity, the long free paths of sound waves, any electrons' heat and a film's interfaces are left out.", "known_error": "It usually reads low, and it failed its check on films. For about 55 bulk oxide glasses at room temperature, it gave a median 0.8 of the measured value, and 0.65 to 1.1 for eight in ten. About a quarter of those were measured as diffusivities, which we multiplied by our own heat capacities. For 19 oxide and nitride films the median was 0.8 too, but that range was 0.5 to 1.6, and it predicted the changes between one laboratory's films no better than assuming none. In–Zn and In–Ga–Zn oxides read 0.45 to 0.75, and no oxide of Hf or Zr could be checked. Other temperatures are nearly unchecked, and the cold values can be much lower still, as Si₃N₄'s was at 100 K.", "at_300_k_w_per_m_k": 0.836, "along_x_y_and_z_at_300_k_w_per_m_k": [0.885, 0.825, 0.799], "by_temperature_w_per_m_k": {"100 K": 0.477, "150 K": 0.623, "200 K": 0.724, "250 K": 0.791, "300 K": 0.836, "400 K": 0.89, "500 K": 0.919, "600 K": 0.936}}, "dielectric_response": {"method": "Perturbation theory in r²SCAN+rVV10 by our DFT code, on a shifted 2×2×2 mesh, with the ions' part from the harmonic modes at Γ. One soft mode can dominate that part in a cell.", "known_error": "These weren't themselves checked against measurements. In 356 oxide cells both constants were a median 2% above those of a method in VASP, whose static constant erred by about 25% against measured oxides. That one was 1.6 to 1.8 times too high for five of nine films with much La or Zr, and only 0.4 to 0.6 of the four highest measured constants, those of Nb₂O₅, SrTa₂O₆, LaLuO₃ and a bismuth borate.", "electronic_dielectric_constant": 4.63, "static_dielectric_constant": 19.3, "mean_born_charges_e": {"In": 3.27, "O": -2.18, "Zn": 2.17}}, "notes_on_the_results": {"remarks": ["3 of the 6 melts showed Bragg peaks at first, and ended amorphous only when cooled again, faster."]}, "run_times": ["r²SCAN+rVV10 relaxation, perturbation theory with a field and Allen–Feldman sums in our DFT code (101 atoms): 651 s on 16 vCPUs (AMD EPYC)."]}